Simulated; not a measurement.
{"series": "Core levels after adsorption of compounds of Ti on bare Si(100), with buckled dimers (p(2×2))", "what_changes": "the ligands", "about": "These values are gathered from the members' own records, and the series may have further members that aren't given here. A pair of members is compared in the methods that have both. The methods disagree on it if two put it in opposite orders, each by more than any stated margin, and it's otherwise too close to tell if one is within that margin. Signs are counted likewise. A percentage is null where the mean size is within the margin. Agreement between methods doesn't show that they're right.", "quantities": [{"quantity": "Ti 2p3/2 binding energy from the clean face's vacuum level, in eV", "methods_and_checks": ["Plane-wave PAW DFT in VASP 6.6.1, as the difference of total energies with and without a core hole, corrected on a surface for the hole's periodic images. Each functional takes the same structure, which r²SCAN+rVV10 in our DFT code relaxed, mostly from a learned potential's proposal. Each element's binding energies are tied to one measured line, so the functionals' agreement on their size shows little, and it's their changes between members that test them. The runs have a frozen core, and on our test molecules r²SCAN's 2p shifts of Al, Si, P and S were on average 6 to 7% larger than all-electron PySCF's, by up to 0.6 eV, and some metals' were off by as large a share or more. A small shift whose initial- and final-state parts nearly cancel can be off by a larger one. A member with unlike atoms of an element gives the sort that its note names. Unless the quantity names an element, that atom can be of another element from one member to the next, as the one that binds comes first. Outside metals each face has its own zero, its vacuum level, so a change of binding energy between faces includes that of their potentials, and spectra wouldn't show it as it stands. Members can differ in their site and coverage, and their own records have the known errors."], "members": [{"member": "TiI4", "note": "Its energy was slow to settle, probably as electrons drifted into a level that the hole pulls down, so every functional's value may include some or all of that transfer.", "r²SCAN": 459.53, "HSE06": 458.75, "PBEsol": 459.65}, {"member": "Ti(OMe)4", "note": "2p3/2 of Ti in Ti(OMe)4, bonded to 4 O, and to 2 Si of the surface; its own record has a doubt; its sort is unchecked against measurements. Its energy was slow to settle, probably as electrons drifted into a level that the hole pulls down, so every functional's value may include some or all of that transfer.", "HSE06": 461.88, "PBEsol": 461.55}, {"member": "Ti(NMe2)4", "note": "2p3/2 of Ti in Ti(NMe2)4, bonded to 4 N, and to 2 Si of the surface; its own record has a doubt; its sort is unchecked against measurements. Its energy was slow to settle, probably as electrons drifted into a level that the hole pulls down, so every functional's value may include some or all of that transfer.", "HSE06": 460.62, "PBEsol": 460.33}]}, {"quantity": "shift of the named atom's line from the free molecule's, in eV", "methods_and_checks": ["Plane-wave PAW DFT in VASP 6.6.1, as the difference of total energies with and without a core hole, corrected on a surface for the hole's periodic images. Each functional takes the same structure, which r²SCAN+rVV10 in our DFT code relaxed, mostly from a learned potential's proposal. Each element's binding energies are tied to one measured line, so the functionals' agreement on their size shows little, and it's their changes between members that test them. The runs have a frozen core, and on our test molecules r²SCAN's 2p shifts of Al, Si, P and S were on average 6 to 7% larger than all-electron PySCF's, by up to 0.6 eV, and some metals' were off by as large a share or more. A small shift whose initial- and final-state parts nearly cancel can be off by a larger one. A member with unlike atoms of an element gives the sort that its note names. Unless the quantity names an element, that atom can be of another element from one member to the next, as the one that binds comes first. Outside metals each face has its own zero, its vacuum level, so a change of binding energy between faces includes that of their potentials, and spectra wouldn't show it as it stands. Members can differ in their site and coverage, and their own records have the known errors."], "members": [{"member": "TiI4", "note": "Its energy was slow to settle, probably as electrons drifted into a level that the hole pulls down, so every functional's value may include some or all of that transfer.", "r²SCAN": -3.61, "HSE06": -4.32, "PBEsol": -3.17}, {"member": "Ti(OMe)4", "note": "2p3/2 of Ti in Ti(OMe)4, bonded to 4 O, and to 2 Si of the surface; counted from free Ti(OMe)4's Ti bonded to 4 O; its own record has a doubt; its sort is unchecked against measurements. Its energy was slow to settle, probably as electrons drifted into a level that the hole pulls down, so every functional's value may include some or all of that transfer.", "HSE06": -0.95, "PBEsol": -0.76}, {"member": "Ti(NMe2)4", "note": "2p3/2 of Ti in Ti(NMe2)4, bonded to 4 N, and to 2 Si of the surface; counted from free Ti(NMe2)4's Ti bonded to 4 N; its own record has a doubt; its sort is unchecked against measurements. Its energy was slow to settle, probably as electrons drifted into a level that the hole pulls down, so every functional's value may include some or all of that transfer.", "HSE06": 0.05, "PBEsol": 0.02}]}, {"quantity": "shift from the substrate's own line, of a surface atom that the species has changed, in eV", "methods_and_checks": ["Plane-wave PAW DFT in VASP 6.6.1, as the difference of total energies with and without a core hole, corrected on a surface for the hole's periodic images. Each functional takes the same structure, which r²SCAN+rVV10 in our DFT code relaxed, mostly from a learned potential's proposal. Each element's binding energies are tied to one measured line, so the functionals' agreement on their size shows little, and it's their changes between members that test them. The runs have a frozen core, and on our test molecules r²SCAN's 2p shifts of Al, Si, P and S were on average 6 to 7% larger than all-electron PySCF's, by up to 0.6 eV, and some metals' were off by as large a share or more. A small shift whose initial- and final-state parts nearly cancel can be off by a larger one. A member with unlike atoms of an element gives the sort that its note names. Unless the quantity names an element, that atom can be of another element from one member to the next, as the one that binds comes first. Outside metals each face has its own zero, its vacuum level, so a change of binding energy between faces includes that of their potentials, and spectra wouldn't show it as it stands. Members can differ in their site and coverage, and their own records have the known errors."], "members": [{"member": "TiI4", "note": "2p3/2 of surface Si bonded to 3 Si, and to Ti of the species; its sort is unchecked against measurements", "r²SCAN": -0.35, "HSE06": -0.32, "PBEsol": -0.3}, {"member": "Ti(OMe)4", "note": "2p3/2 of surface Si bonded to 3 Si, and to O of the species; its sort is unchecked against measurements", "r²SCAN": 0.82, "HSE06": 0.84, "PBEsol": 0.74}, {"member": "Ti(NMe2)4", "note": "2p3/2 of surface Si bonded to 3 Si, and to N of the species; its own record has a doubt; its sort is unchecked against measurements", "r²SCAN": 0.45, "HSE06": 0.47, "PBEsol": 0.39}], "agreement": {"margin": 0.1, "all methods": {"on_each_member's_sign": {"agree": 3, "disagree": 0}, "on_each_pair's_order": {"agree": 3, "disagree": 0}}, "HSE06 against r²SCAN": {"on_each_member's_sign": {"agree": 3, "disagree": 0}, "on_each_pair's_order": {"agree": 3, "disagree": 0}, "mean_difference": 0.0233, "mean_absolute_difference_as_percent_of_the_mean_size": 4.3, "mean_absolute_difference_in_changes_between_members_as_percent_of_their_mean_size": 0.9}, "PBEsol against r²SCAN": {"on_each_member's_sign": {"agree": 3, "disagree": 0}, "on_each_pair's_order": {"agree": 3, "disagree": 0}, "mean_difference": -0.03, "mean_absolute_difference_as_percent_of_the_mean_size": 11.7, "mean_absolute_difference_in_changes_between_members_as_percent_of_their_mean_size": 11.1}}}, {"quantity": "C 1s binding energy from the clean face's vacuum level, in eV", "methods_and_checks": ["Plane-wave PAW DFT in VASP 6.6.1, as the difference of total energies with and without a core hole, corrected on a surface for the hole's periodic images. Each functional takes the same structure, which r²SCAN+rVV10 in our DFT code relaxed, mostly from a learned potential's proposal. Each element's binding energies are tied to one measured line, so the functionals' agreement on their size shows little, and it's their changes between members that test them. The runs have a frozen core, and on our test molecules r²SCAN's 2p shifts of Al, Si, P and S were on average 6 to 7% larger than all-electron PySCF's, by up to 0.6 eV, and some metals' were off by as large a share or more. A small shift whose initial- and final-state parts nearly cancel can be off by a larger one. A member with unlike atoms of an element gives the sort that its note names. Unless the quantity names an element, that atom can be of another element from one member to the next, as the one that binds comes first. Outside metals each face has its own zero, its vacuum level, so a change of binding energy between faces includes that of their potentials, and spectra wouldn't show it as it stands. Members can differ in their site and coverage, and their own records have the known errors."], "members": [{"member": "Ti(OMe)4", "note": "1s of C in Ti(OMe)4, bonded to 3 H and O; its own record has a doubt; its sort is unchecked against measurements. Its energy was slow to settle, probably as electrons drifted into a level that the hole pulls down, so every functional's value may include some or all of that transfer.", "HSE06": 291.91, "PBEsol": 291.75}, {"member": "Ti(NMe2)4", "note": "1s of C in Ti(NMe2)4, bonded to 3 H and N; its own record has a doubt; its sort is unchecked against measurements", "r²SCAN": 290.7, "HSE06": 290.73, "PBEsol": 290.55}]}]}